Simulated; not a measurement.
{"formula": "ScPtCuSn", "space_group": "F-43m", "property": "relaxed structure and formation energy", "method": {"name": "r²SCAN", "program": "our DFT code", "known_error": "On alloys and other crystals with few anions or none in our tests, it missed measured formation enthalpies by 0.05 eV per atom and volumes by 1.5% on average. Its competing phases and elements may have used any of our builds. Put on one zero, their energies agreed within 0.13 meV per atom in nine of ten, but about one magnetic run in fifty ended in another state."}, "notes": ["A learned potential took the relaxation's first steps, and DFT finished it. No distortion of lower symmetry was looked for, except any that an order of spins or orbitals brings, so the crystal may be unstable against one.", "The values with spin–orbit coupling rest on a further run, with no atom moved. All the others leave it out. In our tests on six compounds, our DFT code and VASP differed by 0.01 eV per atom on average in the coupling's effect on the formation energy.", "The hull is built from a list of measured and predicted phases of these elements, in the same method. Most of those were relaxed by a learned potential and then loosely by DFT, which in a few left the potential's cell as it was.", "In our tests the cohesive energies of 22 transition metals missed by 0.4 eV per atom on average, and a compound carries its elements' errors in proportion.", "The states at the Fermi level are averaged over about 0.1 eV.", "The formation energy is relative to hcp Sc (ferromagnetic in r²SCAN, unlike the real metal; the moments lower that metal by about 40 meV per Sc atom), fcc Pt, fcc Cu and grey Sn.", "Our list of phases has no other structure of this formula, so none was compared.", "r²SCAN puts grey tin, the reference for Sn, about 0.1 eV per atom too far below white tin, the metal (against the real difference in Mehl et al., arXiv:2010.07168). So a metal's formation energy can be about 0.1 eV too high for each Sn atom, as our fit to measured intermetallics also finds, with a wide scatter. That changes its energy above the hull only where elemental Sn is a competing phase."], "structure": {"cell": {"a": 6.476}, "sites": [["Sc", "4a", 0, 0, 0], ["Pt", "4c", 0.25, 0.25, 0.25], ["Cu", "4d", 0.75, 0.75, 0.75], ["Sn", "4b", 0.5, 0.5, 0.5]], "relaxed_in": "r²SCAN", "before_relaxation": {"source": "a calculated one from the Open Quantum Materials Database", "space_group": "F-43m", "cell": {"a": 6.525}, "sites": [["Sc", "4a", 0, 0, 0], ["Pt", "4c", 0.25, 0.25, 0.25], ["Cu", "4d", 0.75, 0.75, 0.75], ["Sn", "4b", 0.5, 0.5, 0.5]]}}, "values": {"formation_energy_eV_per_atom": -0.703, "energy_above_hull_meV_per_atom": 128, "cohesive_energy_eV_per_atom": 4.92, "band_gap_eV": 0.0, "states_at_fermi_level_per_eV_per_atom": 0.32, "unenhanced_sommerfeld_coefficient_mJ_per_K2_per_mol_of_atoms": 0.76, "density_g_per_cm3": 10.33, "volume_Å3_per_atom": 16.98, "magnetic_order": "none", "formation_energy_with_spin_orbit_eV_per_atom": -0.687, "band_gap_with_spin_orbit_eV": 0.0, "states_at_fermi_level_with_spin_orbit_per_eV_per_atom": 0.33, "dimensions_of_bonding": 3, "is_polar": false, "nearest_neighbours_Å": {"Pt–Sn": 2.8, "Sc–Cu": 2.8, "Sc–Pt": 2.8}, "neighbours": {"Sc": "4 Pt at 2.80 Å, 4 Cu at 2.80 Å and 6 Sn at 3.24 Å", "Pt": "4 Sc at 2.80 Å, 4 Sn at 2.80 Å and 6 Cu at 3.24 Å", "Cu": "4 Sc at 2.80 Å, 4 Sn at 2.80 Å and 6 Pt at 3.24 Å", "Sn": "4 Pt at 2.80 Å, 4 Cu at 2.80 Å and 6 Sc at 3.24 Å"}, "lowest_mixture_of_other_formulas": [{"formula": "ScPtSn", "space_group": "F-43m", "share_of_atoms": 0.75, "formation_energy_eV_per_atom": -1.107, "structure_is_from": "OQMD"}, {"formula": "Cu", "share_of_atoms": 0.25}], "energy_above_that_mixture_meV_per_atom": 128}, "notes_on_the_results": {"notes": ["The ScPtSn in the mixture lies 28 meV per atom below a measured form, which is in space group P-62c (COD 7222598).", "No lower state came from starting with parallel spins."]}, "run_times": {"relaxation_and_ground_state": ["The learned potential PET-MAD, first guess at the structure, which DFT may not use (4 atoms): 16 s on 4 vCPUs (AMD EPYC).", "Our DFT code, r²SCAN single point, 4 runs (4 atoms): from 5 s (8×8×8 k-mesh, light settings) to 6 s (8×8×8 k-mesh, spin-polarised, light settings) on 4 vCPUs (AMD EPYC), summing to 23 s.", "Our DFT code, r²SCAN relaxation, 2 runs (4 atoms, 4 steps): 9 s (8×8×8 k-mesh) and 14 s (15×15×15 k-mesh) on 4 vCPUs (AMD EPYC).", "Our DFT code, r²SCAN single point with band energies (4 atoms, 9×9×9 k-mesh, bands at 108 k-points): 10 s on 4 vCPUs (AMD EPYC).", "Our DFT code, r²SCAN single point with density of states (4 atoms, 2,000 k-points): 8 s on 4 vCPUs (AMD EPYC).", "Our DFT code, r²SCAN+SOC single point with density of states (4 atoms, 2,000 k-points): 11 s on 16 vCPUs (AMD EPYC).", "Together these used 8.3 vCPU-minutes."]}}